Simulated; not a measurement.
{"formula": "Cu2MoSe4", "space_group": "I-42m", "property": "large polarons", "method": {"name": "r²SCAN+rVV10, by Fröhlich's model and Feynman's solution of it, from the band masses, the Born charges and the vibrations at Γ, with the response to a field in r²SCAN", "program": "dft", "known_error": "In our tests on six simple semiconductors and halides, the electrons' coupling lay within 20% of the value that follows from measurements in five (listed by Devreese, arXiv:cond-mat/0004497) and was half of it in CuCl (whose measured phonon we took from memory), and holes, edges of d or f bands and compounds of Pb, Bi or Po weren't tested."}, "notes": ["Spin–orbit coupling is left out. Where an edge is made of the levels of Se, other than s levels, it can change that carrier's mass severalfold, and the other values change with the mass.", "Masses are in electron masses, at the polar phonons' energy from each band edge, and α is the Fröhlich coupling. The model leaves out short-range forces, which can trap a carrier whatever its α.", "Here k is in the reciprocal vectors of the cell that is given.", "The remaining notes are on the crystal's structure and ground state.", "r²SCAN+rVV10 puts Cu's and Ag's filled d levels too high, so such a compound's gap is typically 0.6 to 1.1 eV too narrow, and can close."], "caution": "Some of these results are doubtful; see the notes after them.", "values": {"electron_frohlich_coupling": 0.147, "electron_polaron_binding_meV": 4.1, "electron_polaron_mass_m_e": 1.3, "hole_frohlich_coupling": 0.107, "hole_polaron_binding_meV": 3.1, "hole_polaron_mass_m_e": 0.76, "mean_longitudinal_polar_phonon_meV": 28}, "structure": {"cell": {"a": 5.502, "c": 10.731}, "sites": [["Cu", "4c", 0, 0.5, 0], ["Mo", "2a", 0, 0, 0], ["Se", "8i", 0.2442, 0.2442, 0.1309]], "relaxed_in": "r²SCAN+rVV10", "starting_structure": "a calculated one, made by putting other elements into a structure from the Materials Project or the Crystallography Open Database and relaxing it with the learned potential PET-OMat"}, "ground_state": {"method": "r²SCAN+rVV10", "program": "dft", "energy_above_hull_meV_per_atom": 37, "magnetic_order": "none"}, "notes_on_the_results": {"notes": ["ε∞ is 8.22 and ε₀ is 8.61, and 1/ε∞ − 1/ε₀, as a mean over directions, is 0.00541. The longitudinal polar modes that screen most lie between 12 and 42 meV. One mean stands for them only roughly.", "Electrons, at the zone-boundary point k = (0, 0, 1): the conductivity mass is 1.3, and α uses ⟨√m⟩² = 1.4. Summed over the polar modes, α is 0.15, and with a mean phonon of 28 meV the length √(ħ/2mω) is 9.8 Å. The polaron is bound by 4.1 meV, and its mass is 1.3. With the band's anisotropy, the coupling is taken to add to the polaron's mass as α = 0.17 would in a round band. By direction and band, the masses run from about 0.89 to 4.1 or more, so one mass stands for them only roughly.", "Holes, at the zone-boundary point k = (0.5, 0.5, 0): the conductivity mass is 0.75, and α uses ⟨√m⟩² = 0.76. Summed over the polar modes, α is 0.11, and with a mean phonon of 28 meV the length √(ħ/2mω) is 13.3 Å. The polaron is bound by 3.1 meV, and its mass is 0.76.", "With so narrow a calculated gap, ε∞ and a light band's mass can be far off, and the polarons' values with them."]}, "run_times": {"this_property": ["r²SCAN+rVV10 finite-difference Γ-point phonons with their ground state (7 atoms, 147 k-points): 94 s on 16 vCPUs (Intel Xeon).", "r²SCAN DFPT permittivity and Born charges with their ground state (7 atoms, 147 k-points, further k-points of its own for the field's response): 13 s on 16 vCPUs (AMD EPYC).", "r²SCAN+rVV10 single point with band energies, 6 runs (7 atoms, 75 k-points): from 5 s (bands at 4 k-points) to 27 s (bands at 49 k-points) on 4 vCPUs, summing to 82 s.", "Together these used 34 vCPU-minutes."]}}